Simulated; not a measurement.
{"formula": "MnAs", "space_group": "P6_3/mmc", "property": "magnetic moments under pressure", "method": {"name": "r²SCAN, from cells of slightly less and more volume with the shape and atoms relaxed, at 0 K", "program": "dft", "known_error": "In our tests of r²SCAN on three strongly magnetic metals, the net moment's fall with pressure was within 12% of the measured one in two of them, but three times too small in YFe₂, and in 29 crystals whose d ln m/d ln V was 1 or more, another meta-GGA found no magnetic order in half, and typically differed by a factor of two in the rest."}, "notes": ["r²SCAN can give V, Cr or Mn moments that are too large, or that the real metal lacks, and may then make it far too soft. In one test, on ten metals in which a third or more of the atoms were of those elements and had at least 1 μB, three bulk moduli were 24 to 43% below the measured ones, and the rest within 18%.", "The remaining notes are on the crystal's structure and ground state.", "r²SCAN can give a metal moments that are too large, or that the real one lacks, and can choose the wrong order.", "r²SCAN's large moments on Mn made several metals' volumes over 5% too large in our tests."], "values": {"log_moment_slope_with_log_volume": 0.78, "hydrostatic_bulk_modulus_GPa": 68.2}, "measured": ["Measured: bulk modulus 28.8 GPa (single crystal, Reuss value from compliances measured by Dörfler and Bärner)."], "structure": {"cell": {"a": 3.748, "c": 5.707}, "sites": [["Mn", "2a", 0, 0, 0], ["As", "2c", "1/3", "2/3", 0.25]], "relaxed_in": "r²SCAN", "starting_structure": "a measured one from the Crystallography Open Database"}, "ground_state": {"method": "r²SCAN", "program": "dft", "energy_above_hull_meV_per_atom": 0, "magnetic_order": "ferromagnetic"}, "notes_on_the_results": {"notes": ["With 2% less and more volume (steps of 0.02 in ln V), and the shape and atoms relaxed, in the same magnetic order, the pressure changes by +1.45 and −1.28 GPa, which is a bulk modulus of 68.2 GPa. Each 1% of volume changes a by 0.28% and c by 0.43%.", "The integral of the spin density's size, which is 2.08 μB per atom, changes by −1.56% when squeezed and by +1.56% when stretched, so d ln m/d ln V is 0.78. The net moment changes by −0.053 and +0.055 μB per formula unit."]}, "run_times": {"this_property": ["r²SCAN relaxation in a fixed cell, 7 runs (4 atoms, 3,600 k-points, spin-polarised, 1 step): 9 to 12 s each on 16 vCPUs (AMD EPYC), summing to 72 s."]}}